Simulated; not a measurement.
{"formula": "Ca4UN4", "space_group": "C2/m", "property": "effective masses", "method": {"name": "r²SCAN without spin–orbit coupling or phonons, as the bare bands' conductivity masses, averaged over each edge's carriers at 300 K", "program": "The DFT code and BoltzTraP2 26.3.1", "known_error": "We have no test on magnets or on bands as narrow as its holes', whose masses depend strongly on the functional, and whose real carriers often hop as small polarons."}, "notes": ["A carrier's mass is the harmonic mean over directions.", "The distance to the next band is the least at one k-point, among the states within 0.1 eV of the edge.", "The masses are averaged over magnetic domains.", "The moments are held in their order, which a real crystal may have lost at 300 K. Another order, even of nearly the same energy, can halve or double a heavy mass.", "Values are capped at 50 mₑ. A heavier mass is only rough, and the interpolation's noise can make it far too light.", "The magnetic cell is 4 times as large as the crystal's primitive cell. That folds the bands, so the next band can be the same one, brought from another wavevector.", "In reality an actinide's 5f bands are much changed by spin–orbit coupling and by correlation, which are left out, so the figures for any edge that is made of them are only a rough guide.", "The remaining notes are on the crystal's structure and ground state.", "A partly filled 5f shell has several states in r²SCAN, and a calculation can end in one that is up to 0.1 eV per atom above the lowest, with another gap and another ranking of the magnetic orders. In our tests against measurement, r²SCAN bound U₂N₃ too strongly, by 0.12 to 0.15 eV per atom, though it had UN's formation energy right.", "The ground state's moments on uranium are the spins alone, without the orbital moments that spin–orbit coupling brings. The real moments on uranium, and their order, may be quite different, or they may vanish.", "r²SCAN puts the filled 5f levels of uranium too high and the empty ones too low, so the real gap may be much wider than r²SCAN's.", "r²SCAN can choose the wrong magnetic order, or give one to a crystal that really has none."], "caution": "Some of these results are doubtful; see the notes after them.", "structure": {"cell": {"a": 11.684, "b": 3.551, "c": 8.6, "beta": 120.56}, "sites": [["Ca", "4i", 0.2043, 0, 0.81], ["Ca", "4i", 0.3856, 0, 0.6093], ["U", "2a", 0, 0, 0], ["N", "4i", 0.1884, 0, 0.2761], ["N", "4i", 0.4169, 0, 0.0892]], "relaxed_in": "r²SCAN", "starting_structure": "a calculated one from the Alexandria database"}, "values": {"electron_mass_mₑ": 2.6, "electron_masses_by_direction_mₑ": {"along b": 1.6, "at 13° from the normal to the bc plane": 2.6, "at 13° from c": 5.7}, "electron_density_of_states_mass_mₑ": 2.4, "effective_density_of_conduction_states_at_300_K_per_cm3": 9.4e+19, "distance_to_the_next_conduction_band_of_its_spin_eV": 0.28, "hole_mass_mₑ": "over 50", "hole_masses_by_direction_mₑ": {"at 5° from a": "over 50", "along b": "over 50", "at 5° from the normal to the ab plane": "over 50"}, "hole_density_of_states_mass_mₑ": 16, "effective_density_of_valence_states_at_300_K_per_cm3": 1.6e+21, "distance_to_the_next_valence_band_of_its_spin_eV": 0.11}, "ground_state": {"method": "r²SCAN", "program": "dft", "energy_above_hull_meV_per_atom": 26, "magnetic_order": "antiferromagnetic"}, "notes_on_the_results": {"notes": ["Holes: 85 mₑ at 5° from a, 160 along b and 170 at 5° from the normal to the ab plane, with a harmonic mean of 130. Their density-of-states mass, with all bands and valleys, is 16.2 mₑ. At the edge's own wavevector, the next band of its spin lies 0.12 eV lower. Among the states within 0.1 eV of the edge, that vertical distance falls to about 0.11 eV.", "The gap of these bands, 0.39 eV, is well under HSE06's, 1.18, so their edges may be other states than the real ones, or have other shapes.", "The remaining notes are on the crystal's structure and ground state.", "The ground state's band edges weren't searched for again with spin–orbit coupling, so its gap with that may be too wide."]}, "run_times": {"this_property": ["r²SCAN single point with band energies, 5 runs (36 atoms, 72 k-points, spin-polarised): from 83 s (bands at 46 k-points) to 7.0 min (bands at 320 k-points) on 16 vCPUs, summing to 23 min.", "BoltzTraP2, band interpolation and Boltzmann transport (36 atoms, 8 bands, 360 irreducible k-points): 5 s on 4 vCPUs (AMD EPYC).", "Together these used 6.1 vCPU-hours."]}}